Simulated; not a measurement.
{"formula": "Li2Sr4Al2Ta2ON8", "space_group": "P2_1/c", "property": "elastic stiffness", "method": {"name": "r²SCAN, from the stresses under strains of about 1% with the atoms relaxed, at 0 K", "program": "dft", "known_error": "In our tests of r²SCAN on semiconductors and insulators without moments, the bulk modulus was typically 6% from the measured one (167 crystals), and the shear modulus 4%, mostly too high (57)."}, "notes": ["The constants are the independent ones, in Voigt's notation, with x along a and y in the plane of a and b.", "The first three moduli are a polycrystal's, as Hill's means of Reuss's and Voigt's bounds, and they give the sound speeds and the Debye temperature. The hydrostatic bulk modulus is a single crystal's, in the limit of zero pressure. The minimum conductivity is Cahill's estimate of what vibrations alone would carry in the same solid fully disordered, at high temperature, and isn't the crystal's.", "An elastically stable crystal can still have unstable vibrations.", "The values leave out spin–orbit coupling.", "The remaining notes are on the crystal's structure and ground state.", "The gap in r²SCAN is typically 20 to 30% too narrow, by our tests."], "structure": {"cell": {"a": 6.006, "b": 9.996, "c": 10.853, "beta": 120.11}, "sites": [["Li", "4e", 0.3079, 0.0121, 0.0034], ["Sr", "4e", 0.0662, 0.2431, 0.0718], ["Sr", "4e", 0.2622, 0.5642, 0.7967], ["Al", "4e", 0.3849, 0.2463, 0.9027], ["Ta", "4e", 0.2754, 0.599, 0.24], ["O", "2a", 0, 0, 0], ["N", "4e", 0.0676, 0.1671, 0.3305], ["N", "4e", 0.3153, 0.0871, 0.7965], ["N", "4e", 0.3839, 0.632, 0.1011], ["N", "4e", 0.4964, 0.6959, 0.411]], "relaxed_in": "r²SCAN", "starting_structure": "a calculated one from the Materials Project"}, "values": {"bulk_modulus_GPa": 87.8, "shear_modulus_GPa": 52.5, "young_modulus_GPa": 131, "poisson_ratio": 0.25, "elastically_stable": true, "elastic_constants_GPa": {"C11": 196, "C12": 72.5, "C13": 39.4, "C22": 175, "C23": 60.7, "C33": 128, "C44": 64.9, "C55": 44.7, "C66": 56.8, "C15": 24.4, "C25": 2.0, "C35": 20.7, "C46": -1.4}, "density_g_per_cm3": 5.35, "hydrostatic_bulk_modulus_GPa": 81.7, "bulk_modulus_bounds_GPa": [81.7, 93.9], "shear_modulus_bounds_GPa": [49.9, 55.1], "universal_anisotropy_index": 0.67, "bulk_over_shear_modulus": 1.67, "young_moduli_along_x_y_z_GPa": [154, 126, 97.7], "linear_compressibilities_along_x_y_z_per_TPa": [3.69, 1.96, 6.59], "longitudinal_sound_speed_km_per_s": 5.43, "transverse_sound_speed_km_per_s": 3.13, "mean_sound_speed_km_per_s": 3.48, "debye_temperature_K": 421, "minimum_lattice_thermal_conductivity_W_per_m_K": 1.1}, "ground_state": {"method": "r²SCAN", "program": "dft", "energy_above_hull_meV_per_atom": 4, "magnetic_order": "none"}, "run_times": {"this_property": ["r²SCAN relaxation in a fixed cell for the elastic constants, 9 runs (38 atoms, 45 k-points): from 21 s (3 steps) to 62 s (6 steps) on 16 vCPUs (AMD EPYC), summing to 6.1 min."]}}